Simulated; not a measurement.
{"formula": "V2Ru3Ga", "space_group": "P4/mmm", "property": "optical response and colour of a metal", "method": {"name": "r²SCAN", "program": "dft", "known_error": "In our tests on 21 metals, its reflectance near 633 nm missed the measured one by 4 percentage points in the median, but by 19 to 28 in copper, TiN and AuAl₂, and in an earlier test by 38 in VN."}, "notes": ["The spectrum is that of independent particles, without local fields or spin–orbit coupling. The free electrons' damping isn't calculated, but taken as 0.1 eV. The transitions between bands are smeared by 0.1 eV, and their lifetimes, which would smooth peaks and dips, are left out.", "A reflectance is a flat surface's at normal incidence, and the colour is that of its mirror reflection in daylight. They and ε are means over polarisations. The film is free-standing and has that mean ε, and the sunlight is AM1.5G. The sphere is far smaller than the wavelength, and a value for a range is a mean over photon energy.", "These are the figures of the magnetic order that is given, and can change much with that order. The plasma energy and colour can be far off if the moments are false.", "The lowest plasmon is taken as the first energy at which ε₁ rises through zero with an ε₂ under 2, or under 5 if that zero is sharp. The strongest peak of energy loss can lie far higher. Over 8 eV ε₁ often grazes zero, so the plasmon can be many eV wide, and another zero could have counted. Its energy hasn't been tested against measurement."], "caution": "The crystal's structure or ground state is in some doubt; see the notes after the results.", "structure": {"cell": {"a": 2.992, "c": 8.963}, "sites": [["V", "2g", 0, 0, 0.1693], ["Ru", "1c", 0.5, 0.5, 0], ["Ru", "2h", 0.5, 0.5, 0.3283], ["Ga", "1b", 0, 0, 0.5]], "relaxed_in": "r²SCAN", "starting_structure": "a calculated one from the Alexandria database"}, "values": {"unscreened_plasma_energy_of_free_electrons_eV": 4.0, "least_unscreened_plasma_energy_over_polarisations_eV": 1.37, "polarisation_of_plasmon_and_onset": "across c", "lowest_plasmon_eV": 15.21, "interband_onset_eV": null, "reflectance_percent": {"450 nm": 63, "550 nm": 64, "633 nm": 61, "650 nm": 60}, "permittivity_at_633_nm": {"ε1": 25, "ε2": 43}, "interband_ε2": {"0.5 eV": 28, "0.75 eV": 26, "1 eV": 26, "1.25 eV": 25, "1.5 eV": 29, "2 eV": 44, "3 eV": 30, "5 eV": 11}, "colour_CIELAB": {"L*": 84, "a*": -2, "b*": 0, "C*": 2}, "sunlight_absorbed_by_an_opaque_piece_percent": 40, "daylight_through_a_10_nm_film_percent": 8, "width_of_hyperbolic_range_eV": 0.27, "absorption_of_a_small_sphere_in_water_um2_per_um3": {"400 to 700 nm": 6.5, "700 to 1350 nm": 2.7}, "mean_interband_ε2_from_800_to_2500_nm": 26}, "ground_state": {"method": "r²SCAN", "program": "dft", "energy_above_hull_meV_per_atom": 43, "magnetic_order": "ferromagnetic", "kind_of_order_is_decided_in_this_method": false}, "notes_on_the_results": {"notes": ["The free electrons' plasma energy is 4.00 eV (4.8 across c and 1.4 along c). The plasmon is given for light polarised across c, where the crystal conducts best. That polarisation's ε₁ first rises through zero at 0.80 eV, but with an ε₂ of 29 that is too damped to count as a plasmon. The lowest zero that is sharp, or has little loss, is the plasmon at 15.21 eV.", "Up to 8 eV, the mean ε₂ of the transitions between bands has a local peak of 48 at 2.2 eV. For light polarised across c, the ε₂ of the transitions between bands is already over 1 at 0.3 eV, the lowest energy that is looked at, so no onset is given. A clear window, in which it stays under 1 just above the plasmon, is looked for only where the plasmon lies under 5 eV.", "At 633 nm, depending on the polarisation, it reflects 58% across c and 65% along c, a contrast of 7 points.", "The absorption of a small sphere of it in water has no strong, clear peak between 0.5 and 5 eV, but rises to 45 μm² per μm³ by 5 eV. The sphere's plasmon needs ε₁ near −3.5 and a small ε₂.", "From 0.3 eV, the lowest energy that is looked at, to 0.57 eV the crystal is hyperbolic: ε₁ is negative for one polarisation and positive for another, and in both larger in size than ε₂. The loss matters least at 0.38 eV, where ε is −118 + 84i across c and 40 + 28i along c. Its upper end is set by the negative ε₁, and just beyond it ε is −36 + 37i across c.", "The remaining notes are on the crystal's structure and ground state.", "The magnetic order is undecided, since the lowest states are too close to rank with confidence. DFT often gives a metal weak moments that the real one lacks, so this one's may not be real."]}, "run_times": {"this_property": ["r²SCAN single point with independent-particle optics (6 atoms, 1,152 k-points, 97 bands, k·p interpolation between the k-points, spin-polarised): 2.5 min on 4 vCPUs (AMD EPYC)."]}}